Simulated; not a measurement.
{"formula": "CuAl", "space_group": "C2/m", "property": "dilute substitutional solute", "of": {"solute": "Pd"}, "method": {"name": "r²SCAN supercell, relaxed in a fixed cell and corrected for its strain", "program": "dft", "known_error": "In pure non-magnetic metals, plain r²SCAN missed 22 measured heats of solution by 0.13 eV on average and up to 0.5, 32 changes of volume by 0.6 Å³ and up to 3.8, with transition metals' the worst, and 18 bindings with a vacancy by 0.07 eV and up to 0.2, and all three heats at saturation were 0.3 to 0.7 eV too high; no compound was checked."}, "notes": ["One atom of Pd took the place of one of Cu or Al in a supercell of 80 atoms that repeats every 10.6 Å, and the atoms were relaxed in the fixed cell. Each of six unlike sites was calculated.", "An element's sites are numbered in the order in which the structure lists them."], "structure": {"cell": {"a": 11.989, "b": 4.064, "c": 6.859, "beta": 124.98}, "sites": [["Cu", "2a", 0, 0, 0], ["Cu", "4i", 0.1088, 0, 0.4455], ["Cu", "4i", 0.2579, 0, 0.2753], ["Al", "2d", 0, 0.5, 0.5], ["Al", "4i", 0.1557, 0, 0.8499], ["Al", "4i", 0.3773, 0, 0.7591]], "relaxed_in": "r²SCAN", "starting_structure": "a measured one from the Crystallography Open Database"}, "values": {"replaces": "Cu", "site": ["Cu", "4i", 0.2579, 0, 0.2753], "heat_of_solution_from_its_element_eV": -1.58, "chemical_potential_of_the_replaced_atom_for_that_heat_from_its_element_eV": -0.32, "heat_of_solution_at_saturation_eV": 0.15, "change_of_volume_Å3_per_solute_atom": 4.3}, "ground_state": {"method": "r²SCAN", "program": "dft", "energy_above_hull_meV_per_atom": 0, "magnetic_order": "none"}, "notes_on_the_results": {"notes": ["Its heat of solution on Cu3 is −1.58 eV, counted from fcc Pd (space group Fm-3m, ferromagnetic in r²SCAN, unlike the real metal; the moments lower that metal by about 10 meV per Pd atom), so dissolving it gives off heat. That is for the growth of the host that favours the solute most, with a chemical potential, counted from the element at 0 K, of −0.32 eV for Cu, in equilibrium with solid CuAl₂ from the Materials Project. The heat would be −1.55 eV on Cu2, −1.50 eV on Cu1, −0.96 eV on Al1, −0.75 eV on Al2 and −0.21 eV on Al3, in the growth that favours each. So those differences needn't be site preferences. The Pd prefers the site of Cu3 to that of Al1 by 0.72 eV where the host is grown poorest in Cu, and the site of Cu3 to that of Al1 by 0.51 eV where it is poorest in Al. At saturation the heat on Cu3 is 0.15 eV, with chemical potentials, counted from the elements at 0 K, of −1.62 eV for Pd and −0.22 eV for Cu, in equilibrium with solid Cu₉Al₄ from the Materials Project and solid Pd₂Al₃ from the Materials Project. The higher the heat at saturation, the less dissolves.", "With the Pd on Cu3, relaxing moves the nearest atoms: 7 Al by 0.01 Å outwards on average; 4 Cu by 0.06 Å outwards. The Pd ends 0.03 Å off the site, and as nearest neighbours has 7 Al at 2.40 to 2.76 Å and 4 Cu at 2.63 to 2.71 Å. By the cell's stress and the host's bulk modulus, each atom of Pd would swell the crystal by 4.3 Å³, or 31% of a mean atom's volume. The Pd has next to no moment.", "On Cu2 the Pd would change the volume by +4.1 Å³, and has 7 Al at 2.50 to 2.69 Å and 4 Cu at 2.64 to 2.73 Å. On Cu1 it would change the volume by +4.3 Å³, and has 6 Al at 2.52 to 2.59 Å and 4 Cu at 2.61 Å. On Al1 it would change the volume by +1.0 Å³, and has 6 Cu at 2.49 to 2.65 Å and 6 Al at 2.73 Å. On Al2 it would change the volume by −0.3 Å³, and has 6 Cu at 2.55 to 2.78 Å and 5 Al at 2.65 to 2.77 Å.", "No site between the atoms was calculated. Each cell was relaxed again after the Pd had been pushed 0.3 Å off its place, so that no symmetry could hold it. That gained no more than 0.02 eV. A lower form may still have been missed. Zero-point motion and the entropy of vibrations are left out."]}, "run_times": {"this_property": ["Choice of a supercell: 3 s on 16 vCPUs (AMD EPYC).", "r²SCAN single point (10 atoms, 1,176 k-points): 2.4 min on 4 vCPUs (Intel Xeon 6975P-C).", "r²SCAN single point, 14 runs: from 34 s (10 atoms, 1,176 k-points) to 5.2 min (80 atoms, 147 k-points) on 16 vCPUs (AMD EPYC), summing to 33 min.", "r²SCAN relaxation in a fixed cell, 18 runs (80 atoms, 16 k-points): from 38 s (4 steps) to 2.0 min (5 steps) on 16 vCPUs (AMD EPYC), summing to 24 min.", "Together these used 16 vCPU-hours.", "Its runs, timed or not, include those on the perfect crystal, but not any shared ones behind its elements' energies and its competing phases."]}}